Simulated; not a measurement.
{"formula": "K2Sn3Br8", "space_group": "C2/m", "property": "relaxed structure and formation energy", "method": {"name": "r²SCAN+rVV10", "program": "dft"}, "notes": ["A learned potential took the relaxation's first steps, and DFT finished it. No distortion of lower symmetry was looked for, except any that an order of spins or orbitals brings, so the crystal may be unstable against one.", "The values with spin–orbit coupling rest on a further run, with no atom moved. All the others leave it out.", "The hull is built from a list of measured and predicted phases of these elements, in the same method. Most of those were relaxed by a learned potential and then loosely by DFT, which in a few left the potential's cell as it was.", "A label such as Sn1 counts that element's sites, in the structure's order.", "The formation energy is relative to bcc K, grey Sn and solid Br₂.", "Our list of phases has no other structure of this formula, so none was compared.", "The gap of a halide in r²SCAN+rVV10 is typically 25 to 35% too narrow, by our tests."], "values": {"formation_energy_eV_per_atom": -1.151, "energy_above_hull_meV_per_atom": 57, "cohesive_energy_eV_per_atom": 3.0, "band_gap_eV": 2.74, "gap_is_direct": false, "least_direct_gap_eV": 2.88, "density_g_per_cm3": 3.7, "volume_Å3_per_atom": 37.1, "magnetic_order": "none", "formation_energy_with_spin_orbit_eV_per_atom": -1.141, "band_gap_with_spin_orbit_eV": 2.69, "least_direct_gap_with_spin_orbit_eV": 2.82, "dimensions_of_bonding": 3, "is_polar": false, "nearest_neighbours_Å": {"Sn–Br": 2.86, "K–Br": 3.24}, "neighbours": {"K": "6 Br at 3.24 to 3.33 Å [KBr₆ trigonal prism]", "Sn1": "6 Br (4 at 2.97 and 2 at 3.00 Å) [SnBr₆ octahedron]", "Sn2": "6 Br (2 at 2.86, 2 at 2.97 and 2 at 3.15 Å) [SnBr₆ octahedron, uneven bonds, angles 87 to 94°]", "Br1": "3 Sn (1 at 3.00 and 2 at 3.15 Å) and 1 K at 3.33 Å", "Br2": "2 Sn at 2.86 Å (93° apart) and 1 K at 3.26 Å", "Br3": "2 Sn at 2.97 Å and 2 K at 3.24 and 3.30 Å"}, "lowest_mixture_of_other_formulas": [{"formula": "KSn2Br5", "space_group": "I4/mcm", "share_of_atoms": 0.923, "formation_energy_eV_per_atom": -1.143, "structure_is_from": "the Materials Project"}, {"formula": "KBr", "space_group": "Fm-3m", "share_of_atoms": 0.077, "formation_energy_eV_per_atom": -1.979, "structure_is_from": "the Materials Project"}], "energy_above_that_mixture_meV_per_atom": 57}, "structure": {"cell": {"a": 15.934, "b": 8.491, "c": 7.492, "beta": 107.89}, "sites": [["K", "4i", 0.2613, 0, 0.8291], ["Sn", "2a", 0, 0, 0], ["Sn", "4h", 0, 0.255, 0.5], ["Br", "4i", 0.1209, 0, 0.3956], ["Br", "4i", 0.3884, 0, 0.5612], ["Br", "8j", 0.1121, 0.242, 0.8978]], "relaxed_in": "r²SCAN+rVV10", "before_relaxation": {"source": "a calculated one from the Open Quantum Materials Database", "space_group": "C2/m", "cell": {"a": 16.243, "b": 8.871, "c": 7.626, "beta": 108.65}, "sites": [["K", "4i", 0.2664, 0, 0.8385], ["Sn", "2a", 0, 0, 0], ["Sn", "4h", 0, 0.2583, 0.5], ["Br", "4i", 0.112, 0, 0.4057], ["Br", "4i", 0.3884, 0, 0.5569], ["Br", "8j", 0.1123, 0.2325, 0.8974]]}}, "notes_on_the_results": {"notes": ["Through its 6 Br, each Sn shares edges with 4 Sn. That count leaves out K.", "No moments survive from a start with parallel spins.", "The band gap is indirect, from a point near k = (0, 0.5, 0) to the zone-boundary point k = (1, 0, 0). The least direct gap lies at the zone-boundary point k = (1, 0, 0). Here k is in the reciprocal axes of the conventional cell."], "on_the_method": {"known_error": "On compounds with a large volume per atom in our tests, it missed measured formation enthalpies by 0.06 eV per atom and volumes by 1.7% on average. Its competing phases and elements may have used any of our builds. Put on one zero, their energies agreed within 0.13 meV per atom in nine of ten, but about one magnetic run in fifty ended in another state."}}, "run_times": {"relaxation_and_ground_state": ["The learned potential PET-MAD, first guess at the structure, which DFT may not use (13 atoms): 12 s on 4 vCPUs (AMD EPYC).", "r²SCAN+rVV10 single point, 2 runs (13 atoms): 12 s (16 k-points) and 20 s (24 k-points, spin-polarised) on 4 vCPUs (Intel Xeon).", "r²SCAN+rVV10 relaxation, 2 runs (13 atoms): 13 s (24 k-points, 9 steps) and 13 s (84 k-points, 2 steps) on 16 vCPUs (Intel Xeon).", "r²SCAN+rVV10 single point with band energies, 3 runs (13 atoms, 24 k-points): from 10 s (bands at 66 k-points) to 15 s (bands at 48 k-points) on 16 vCPUs (Intel Xeon), summing to 38 s.", "r²SCAN+rVV10+SOC single point with band energies (13 atoms, 16 k-points, bands at 11 k-points): 23 s on 16 vCPUs (Intel Xeon).", "Together these used 26 vCPU-minutes."]}}